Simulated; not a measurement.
{"formula": "MgAgGa2", "space_group": "P4/mmm", "property": "relaxed structure and formation energy", "method": {"name": "r²SCAN", "program": "dft", "known_error": "On alloys and other crystals with few anions or none in our tests, it missed measured formation enthalpies by 0.05 eV per atom and volumes by 1.5% on average. Its competing phases and elements may have used any of our builds. Put on one zero, their energies agreed within 0.13 meV per atom in nine of ten, but about one magnetic run in fifty ended in another state."}, "notes": ["A learned potential took the relaxation's first steps, and DFT finished it. No distortion of lower symmetry was looked for, except any that an order of spins or orbitals brings, so the crystal may be unstable against one.", "The hull is built from a list of measured and predicted phases of these elements, in the same method. Most of those were relaxed by a learned potential and then loosely by DFT, which in a few left the potential's cell as it was.", "In our tests the cohesive energies of 22 transition metals missed by 0.4 eV per atom on average, and a compound carries its elements' errors in proportion.", "The states at the Fermi level are averaged over about 0.1 eV.", "The formation energy is relative to hcp Mg, fcc Ag and α-Ga."], "structure": {"cell": {"a": 4.063, "c": 4.231}, "sites": [["Mg", "1a", 0, 0, 0], ["Ag", "1c", 0.5, 0.5, 0], ["Ga", "2e", 0, 0.5, 0.5]], "relaxed_in": "r²SCAN", "before_relaxation": {"source": "a calculated one from the Alexandria database", "space_group": "P4/mmm", "cell": {"a": 4.106, "c": 4.297}, "sites": [["Mg", "1a", 0, 0, 0], ["Ag", "1c", 0.5, 0.5, 0], ["Ga", "2e", 0, 0.5, 0.5]]}}, "values": {"formation_energy_eV_per_atom": -0.061, "energy_above_hull_meV_per_atom": 62, "cohesive_energy_eV_per_atom": 2.63, "band_gap_eV": 0.0, "states_at_fermi_level_per_eV_per_atom": 0.31, "unenhanced_sommerfeld_coefficient_mJ_per_K2_per_mol_of_atoms": 0.72, "density_g_per_cm3": 6.46, "volume_Å3_per_atom": 17.46, "magnetic_order": "none", "dimensions_of_bonding": 3, "is_polar": false, "nearest_neighbours_Å": {"Ga–Ga": 2.87, "Mg–Ag": 2.87}, "neighbours": {"Mg": "4 Ag at 2.87 Å and 8 Ga at 2.93 Å [cuboctahedron]", "Ag": "4 Mg at 2.87 Å and 8 Ga at 2.93 Å [cuboctahedron]", "Ga": "4 Ga at 2.87 Å, 4 Mg at 2.93 Å and 4 Ag at 2.93 Å [cuboctahedron]"}, "lowest_mixture_of_other_formulas": [{"formula": "Mg2Ga5", "space_group": "I4/mmm", "share_of_atoms": 0.634, "formation_energy_eV_per_atom": -0.137, "structure_is_from": "the Materials Project"}, {"formula": "Mg2Ag6Ga", "space_group": "P4_2/mnm", "share_of_atoms": 0.309, "formation_energy_eV_per_atom": -0.114, "structure_is_from": "Alexandria"}, {"formula": "Ag7Ga2", "space_group": "P-62m", "share_of_atoms": 0.056, "formation_energy_eV_per_atom": -0.014, "structure_is_by_analogy": true}], "energy_above_that_mixture_meV_per_atom": 62}, "notes_on_the_results": {"notes": ["Another structure of this formula, one from Alexandria in space group Fmmm, lies 4 meV per atom below the crystal, which counts as a tie, and has nearly the same volume.", "No moments survive from a start with parallel spins."]}, "run_times": {"relaxation_and_ground_state": ["The learned potential PET-MAD, first guess at the structure, which DFT may not use (4 atoms): 14 s on 4 vCPUs (AMD EPYC).", "r²SCAN single point, 3 runs (4 atoms): from 5 s (432 k-points, light settings) to 8 s (432 k-points, spin-polarised, light settings) on 4 vCPUs (AMD EPYC), summing to 20 s.", "r²SCAN relaxation (4 atoms, 588 k-points, 5 steps): 9 s on 4 vCPUs (AMD EPYC).", "r²SCAN relaxation (4 atoms, 2,816 k-points, 5 steps): 10 s on 16 vCPUs (AMD EPYC).", "r²SCAN single point with band energies (4 atoms, 588 k-points, bands at 283 k-points): 9 s on 4 vCPUs (AMD EPYC).", "Together these used 6.1 vCPU-minutes."]}}